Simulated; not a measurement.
{"formula": "KBrO4", "space_group": "Pnma", "property": "orbital make-up of the electronic states", "method": {"name": "r²SCAN, with Löwdin's projections of the states", "program": "our DFT code", "known_error": "In our tests on 61 crystals, our DFT code and VASP agreed within 0.05 eV on a centre and 1 point on a share nine times in ten, but another choice of orbitals often changes a share by 10 to 60% of itself, and typically moves a centre by 0.1 eV, or by 0.3 for an early metal's d and 0.7 for a metal's p."}, "notes": ["Our DFT code projects the states on free atoms' orbitals, made orthogonal by Löwdin's method, and our own script averages over energy, so counts and shares are approximate.", "A shell's centre is the mean energy of the middle 80% of its filled states, over all its element's atoms, and its marks are the means around their 10% and 90% points. Its count includes its share of the bonds, so a formally empty shell has one too.", "What a shell has below the lowest energy that is counted, as in the 2s bands of N, O and F, is left out, so its count can be short.", "Energies are from the valence-band top, and states are counted down to −12 eV, or −17 for K 3p. A shell may have gaps between its marks, so its centre is a mean and needn't be a level. Weight in a distant band can pull a mark far out, and the centre too.", "The shares of the highest filled and the lowest empty state are means over any states that are degenerate with them. Those within 0.3 eV can differ, since a flatter band nearby can outweigh that state.", "These states are calculated without spin–orbit coupling, which would split Br 4p.", "The remaining notes are on the crystal's structure and ground state.", "The gap in r²SCAN is typically 20 to 30% too narrow, by our tests."], "caution": "Some of these results are doubtful; see the notes after them.", "structure": {"cell": {"a": 8.926, "b": 5.881, "c": 7.492}, "sites": [["K", "4c", 0.1779, 0.25, 0.1615], ["Br", "4c", 0.0719, 0.25, 0.6845], ["O", "4c", 0.2125, 0.25, 0.5474], ["O", "4c", 0.4149, 0.25, 0.9235], ["O", "8d", 0.0815, 0.0259, 0.8111]], "relaxed_in": "r²SCAN", "starting_structure": "a measured one from the Crystallography Open Database"}, "values": {"filled_shells": {"K 3p": {"electrons_per_atom": 6.0, "centre_eV": -10.23, "lower_mark_eV": -10.5, "upper_mark_eV": -9.9}, "Br 4p": {"electrons_per_atom": 1.7, "centre_eV": -5.91, "lower_mark_eV": -6.1, "upper_mark_eV": -5.0}, "O 2p": {"electrons_per_atom": 4.8, "centre_eV": -1.78, "lower_mark_eV": -6.0, "upper_mark_eV": -0.2}}, "shares_within_0.3_eV_of_the_valence_band_top_percent": {"O 2p": 99, "the rest": 1}, "shares_within_0.3_eV_of_the_conduction_band_bottom_percent": {"O 2p": 51, "the rest": 49}, "shares_of_the_highest_filled_state_percent": {"O 2p": 99, "the rest": 1}, "shares_of_the_lowest_empty_state_percent": {"O 2p": 47, "the rest": 53}}, "ground_state": {"method": "r²SCAN", "program": "our DFT code", "energy_above_hull_meV_per_atom": 260, "magnetic_order": "none"}, "notes_on_the_results": {"notes": ["The highest energy at which K 3p holds most of the states is −9.71 eV, and the next band begins 3.45 eV above that.", "The rest of the states lies in shells that aren't named, such as most elements' outer s, or in no orbital, as between the atoms. At the conduction-band bottom it is so large that the named shells are a poor description. Most metals' empty p shells aren't projected on, so their neighbours' counts and shares take in part of that weight."]}, "run_times": {"this_property": ["Our DFT code, r²SCAN single point with density of states (24 atoms, 60 k-points, 560-point k-mesh for the density of states): 33 s on 16 vCPUs (AMD EPYC)."]}}